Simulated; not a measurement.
{"formula": "GaAlO3", "space_group": "R32", "property": "barrier to an ion's migration", "of": {"ion": "Al", "charge": 3, "mechanism": "vacancy", "path": "the easiest that leads in all three directions"}, "method": {"name": "r²SCAN in a supercell, on paths from nudged elastic bands in the learned potential PET-MAD", "program": "Our DFT code, with UPET 0.3.1 and ASE 3.30 for the paths"}, "notes": ["The barrier is the least energy, above the lowest form of one isolated vacancy, at which the hops that were found join into one network in three directions. The energy to make the vacancy, its binding to other defects, and zero-point motion are left out.", "The supercell has 80 atoms and repeats every 9.8 Å, with the crystal's lattice held. The vacancy is made by removing Al³⁺, against a uniform background charge, so no polaron goes with it. A real vacancy may take a lower charge than that.", "The potential's own figures and the size corrections come from structures that the learned potential PET-MAD relaxed and DFT didn't. The potential was trained on r²SCAN, and has no notion of charge.", "Each energy has its own size correction, for the strain between the defect and its periodic copies, which the potential finds in a cell of 320 atoms. By a sum over point charges, the charge's interaction with its copies makes the barrier too high by about 1.3 eV divided by the static permittivity, which wasn't calculated.", "The search follows a limited number of forms and hops, and can miss a lower path.", "Fixed settings of the search for hops, unless a run says otherwise: BFGS relaxes the defect's forms to 0.015 eV/Å or for 150 steps, whichever comes first. Each hop is first relaxed halfway along, in up to 5 of the roomiest ways past the atoms in between. Only hops that may bear on a barrier, and a few more, get a band, by one of those ways. Another way gets one only if its middle lies below that band's top, so a lower way can be missed. A band starts with 5 to 9 images between its ends, and has springs of 1 eV/Å² and the improved tangent. FIRE moves it to 0.3 eV/Å or for 25 steps, and then, with its top image climbing and looser limits for the others, to 0.04 eV/Å or for 80 steps. A band that passes a resting place is split there. A top image that hasn't settled is then moved on its own, by BFGS. A hop is given up if its ends relax to other places, if over 0.12 eV/Å is left on its top image, or if an atom jumps over 2.2 Å between images. In a larger cell BFGS relaxes each form and saddle to 0.01 eV/Å or for 110 steps, with a saddle kept from moving along its band. Any band still running 120 minutes into the search is stopped, and so is any relaxation at 180 minutes.", "Fixed settings of DFT's correction of a hop: it takes up to 10 quasi-Newton steps, which start from the potential's force constants and move no atom over 0.2 Å. They end once the next is predicted to change the energy by under 0.02 eV, or 0.06 after the last that is allowed, and that change is added. A saddle whose first forces reach 0.15 eV/Å (rms) is also tested by a step off it, if any step is left.", "The remaining notes are on the crystal's structure and ground state.", "The gap in r²SCAN is typically 20 to 30% too narrow, by our tests."], "structure": {"cell": {"a": 4.876, "c": 13.212}, "sites": [["Ga", "6c", 0, 0, 0.1043], ["Al", "6c", 0, 0, 0.3971], ["O", "9d", 0.3165, 0, 0], ["O", "9e", 0.7055, 0, 0.5]], "relaxed_in": "r²SCAN", "starting_structure": "an ordered model of a disordered alloy, made by putting other elements into a structure from the Materials Project or the Crystallography Open Database and relaxing it with the learned potential PET-OMat"}, "values": {"barrier_in_all_three_directions_eV": 1.99, "hops_calculated_in_DFT": [{"between": "two Al sites", "length_Å": 2.72, "direction": "along c", "saddle_above_the_lowest_form_eV": 1.99}], "neighbours_of_the_moving_ion": {"at_the_limiting_saddle": "3 O at 1.67 Å", "nearest_other_atom_there": "O at 2.87 Å", "nearest_O_there_had_they_not_moved": "1.44 Å", "nearest_O_when_it_is_on_its_lattice_site": "6 at 1.87 to 1.98 Å"}, "size_correction_in_the_barrier_eV": -0.37, "by_the_learned_potential_alone": {"barrier_in_all_three_directions_eV": 2.16, "energies_along_the_limiting_hop_without_size_correction_eV": [0.0, 0.66, 1.93, 2.53, 1.79, 0.54, 0.01], "limiting_hop_bows_by_Å": 0.0}}, "ground_state": {"method": "r²SCAN", "program": "our DFT code", "energy_above_hull_meV_per_atom": 20, "magnetic_order": "none"}, "repeats": [{"of": "a search for hops corrected by DFT", "report": ["Barrier for Al by vacancies, with the same supercell, vacancy and saddle calculated again in VASP: 2.04 eV. The barrier includes the same −0.37 eV for the cell's size, from structures that the potential relaxed and DFT didn't. Whether the vacancy gives up its charge to the crystal's bands was tested only in our DFT code.", "Only the lowest vacancy and the limiting saddle were repeated. The hops, and any correction for the cell's size, come from structures that the potential relaxed and DFT didn't."]}], "notes_on_the_results": {"notes": ["The path also needs 1 other kind of hop, with a lower saddle, which this calculation left to the potential.", "On the potential's vacancy and saddle, r²SCAN found forces of 0.52 eV/Å (rms). Relaxing them in r²SCAN moved atoms by up to 0.06 Å. That took 3 steps for the vacancy and 2 steps for the saddle.", "Of 2 candidate hops, the potential has a finished band for each. With no correction for the cell's size, it has the limiting hop's top at 2.53 eV. The lowest hop that this calculation left to the potential is one of 3.28 Å, with its top at 1.85 eV.", "The easiest path, which crosses the crystal in the ab plane, takes 1.53 eV, by a calculation that rests partly on structures which only the potential relaxed. The 1.53 eV is by Al's own sites alone, and a path by way of Ga's is probably lower.", "In the supercell the potential has 1.85 eV for the saddle that limits its own easiest path, and on the same structures, with no atom moved, a second potential, PET-OMat, has 2.02 eV."]}, "run_times": {"this_property": ["The learned potential PET-MAD, relaxations and nudged elastic bands for a vacancy's hops, then single points of the smaller cell in PET-OMat (79 atoms, at least 2 paths, minima and saddles relaxed again with 319 atoms): 7.8 min on 16 vCPUs (AMD EPYC).", "The learned potential PET-MAD, finite-difference Hessian to precondition DFT's steps, 2 runs (79 atoms): 52 s to 1.7 min each on 4 vCPUs (AMD EPYC).", "Our DFT code, r²SCAN single point, 8 runs (79 atoms, 1 k-point, charged cell): 18 to 25 s each on 4 vCPUs (AMD EPYC), summing to 2.8 min.", "Together these used 2.5 vCPU-hours."]}}